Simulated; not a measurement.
{"fragment": "Co(CH3N(CH2)CH2CH2N(CH3)CH3)Cl2", "formula": "CoC6H15N2Cl2", "face": "CoSi₂(111)", "about": "Part of a network of reactions for the thermal atomic layer deposition of CoSi2 on itself. The slab was cut from the crystal at rev-vdW-DF2's lattice (a = 5.349 Å), and is 10.7 Å thick, with its lowest 50% of atoms held and Si outermost. In rev-vdW-DF2 it had the lowest surface energy of 18 endings of 9 low-index faces that aren't polar, each in its smallest cell, at chemical potentials midway between those of the film's equilibria with its two neighbouring solids. In rev-vdW-DF2's tests of this slab with Cl, CO and an adatom, a finer k-mesh than the energies' moved an energy of adsorption by up to 0.02 eV (1.6%), a wider cell (where the site was the same) by 0.01 eV (1.2%), and more held layers by 0.09 eV (7.5%), where the percentages are of those energies' mean size.", "method": "Plane-wave PAW DFT. rev-vdW-DF2 made the structures and vibrations, from starts that learned potentials proposed, and r²SCAN+rVV10, optB88-vdW and RPBE are single points on those structures. optB88-vdW is close kin to rev-vdW-DF2, so their agreement shows little, and RPBE has no dispersion, so it binds large fragments too weakly. A star marks what is adsorbed. Each fragment is alone in its cell on a clean face, where a film that grows is crowded and rough. Energies are electronic, with no zero-point energy unless they say so. The slab is Co48Si96, with its lowest 72 atoms held, in a cell of 1.49 nm² by 30 Å, with a dipole correction. Its k-mesh is 2×2 shifted for structures and 3×3 shifted for energies, which are extrapolated from a Gaussian smearing of 0.2 eV. Each energy had a search for lower electronic states. rev-vdW-DF2's also tested for a magnet, and the other methods have spin only where it found one. Free molecules and solids were relaxed in rev-vdW-DF2 too, in cells and meshes of their own, and each method has one cutoff for them and the slab. Atoms count as bonded within 1.22 times the sum of their covalent radii plus 0.1 Å, and hollows of different stacking aren't told apart. Wavenumbers are with the slab held still, so by the reduced mass the stretch of a bond to one of its atoms is too low, by up to about half where that atom is much the lighter.", "search": "The learned potential PET-MAD relaxed 112 starts, which were made by docking it at random sites. It then tried 96 changes to the lowest. Another learned potential relaxed 144 more starts. DFT relaxed 3 of the proposed structures.", "known_errors": ["Against 9 binding energies of H, O and small molecules on Ru, Rh and Ir, derived from measurements, the mean absolute error was 0.33 eV (29% of the mean size) in rev-vdW-DF2, 0.49 (43%) in r²SCAN+rVV10, 0.33 (29%) in optB88-vdW and 0.29 (25%) in RPBE. In rev-vdW-DF2, all of them were too strong. RPBE's error is mostly that of NH₃ and two alkanes, which it binds too weakly or not at all. In rev-vdW-DF2, 7 differences between them of over 0.2 eV (0.61 on average) were 25% off, and 100% had the right sign. So rev-vdW-DF2 missed our pass mark (0.2 eV and 25%, with differences under 50% off and 85% right in sign). Trends between faces are barely tested. No measured case had a halogen, a precursor or a large ligand, or was on Mo or a compound.", "In all 26 whole reactions that were checked against tabulated enthalpies (of metal halides, carbonyls and RuO₄), all four methods put the way from the gaseous precursor to the film too far uphill, by a mean 1.6 to 1.9 eV a molecule (47% to 57% of the mean size). Their spread doesn't show this error, and how it's shared among the steps is unknown.", "A random 75 early fragments were searched again, about three times as hard and from another seed. In rev-vdW-DF2 that found a state over 0.1 eV lower (3% of a mean formation energy) in 6 of them, by at most 0.8 eV. The larger ones among them had had about 50 to 65 starts on PET-MAD, where later ones have 112."], "first_starts_that_became_something_else_on_PET-MAD": {"Co(CH3N(CH2)CH2CH2N(CH3)CH3)Cl* + Cl*": 9, "Co(CH3N(CH2)CH2CH2N(CH3)CH3)* + 2 Cl*": 3, "Co(CH3N(CH2Cl)CH2CH2N(CH3)CH3)Cl*": 1}, "formation_energy_eV": {"reaction": "Co(solid) + 6 CH4(g) + 2 NH3(g) + 2 HCl(g) → Co(CH3N(CH2)CH2CH2N(CH3)CH3)Cl2* + 8.5 H2(g)", "rev-vdW-DF2": 3.15, "r²SCAN+rVV10": 3.67, "optB88-vdW": 2.99, "RPBE": 6.98, "range": "3.99 eV, 95% of their mean size (0.68 eV without RPBE)", "signs": "agree"}, "in_rev-vdW-DF2": {"bonded": "Co to 3 Co and 4 Si; C to 1 Si; N to 1 Si; Cl to 1 Si (×2)", "bonds_to_the_slab_Å": {"Co1–Si(s)": [2.36, 2.5, 2.52, 2.52], "Co1–Co(s)": [2.65, 2.66, 2.77], "C2–Si(s)": [1.95], "N16–Si(s)": [2.31], "Cl25–Si(s)": [2.27], "Cl26–Si(s)": [2.23]}, "own_bonds_Å": {"Co1–N5": 2.31, "C2–N5": 1.48, "N5–C6": 1.48, "N5–C10": 1.48, "C10–C13": 1.51, "C13–N16": 1.48, "N16–C17": 1.48, "N16–C21": 1.48, "Co1–Cl25": 2.46, "Co1–Cl26": 2.4}, "bader_charge_e": -1.47, "bader_charges_e": {"Co1": 0.28, "C2": -0.29, "N5": -0.93, "C6": 0.3, "C10": 0.3, "C13": 0.29, "N16": -1.0, "C17": 0.29, "C21": 0.29, "Cl25": -0.64, "Cl26": -0.66}, "work_function_eV": {"clean": 5.15, "with_it": 3.99}, "d_band_centre_of_the_bonded_atoms_when_clean_eV": -1.25, "largest_move_of_a_slab_atom_Å": 0.17, "poses_and_their_eV_above_it_on_the_structures_mesh": [["Co to 3 Co and 4 Si; C to 1 Si; N to 1 Si; Cl to 1 Si (×2)", 0.0], ["Co to 1 Co and 2 Si; N to 1 Si; Cl to 1 Si (×2)", 0.34], ["Co to 1 Co and 1 Si; C to 1 Si; N to 1 Si; Cl to 1 Si", 0.37]], "structure_Å": "Co1 0.00 0.00 1.00; C2 -1.81 -1.94 1.99; H3 -2.53 -1.13 2.13; H4 -2.23 -2.88 2.41; N5 -0.51 -1.58 2.61; C6 -0.65 -1.04 3.97; H7 -1.32 -0.17 3.95; H8 -1.07 -1.80 4.65; H9 0.33 -0.71 4.34; C10 0.23 -2.86 2.67; H11 0.11 -3.35 1.69; H12 -0.29 -3.51 3.41; C13 1.71 -2.76 2.98; H14 2.12 -1.85 2.53; H15 1.90 -2.71 4.07; N16 2.45 -3.90 2.41; C17 3.87 -3.76 2.80; H18 3.96 -3.79 3.90; H19 4.26 -2.80 2.43; H20 4.47 -4.56 2.35; C21 1.95 -5.20 2.91; H22 0.93 -5.39 2.55; H23 2.60 -6.00 2.51; H24 1.98 -5.22 4.01; Cl25 2.03 0.58 2.26; Cl26 -1.20 1.69 2.22; Si(s) -0.07 -0.04 -1.52; Co(s) 0.95 1.82 -0.70; Co(s) -2.19 0.02 -0.70; Co(s) 0.96 -1.86 -0.61; Si(s) -1.22 1.96 0.01; Si(s) 2.17 0.00 0.07; Si(s) -1.31 -1.95 0.10; Si(s) 2.16 -3.79 0.11"}, "run_times": ["a search for a fragment's poses with the learned potential PET-MAD (170 atoms): 1,453 s on 16 vCPUs (Intel Xeon).", "relaxations with a learned potential, and not DFT (170 atoms): 33 s on one shared H100.", "rev-vdW-DF2 relaxation of a slab, 4 runs (144 to 170 atoms): 66 to 1,813 s each on 16 vCPUs (AMD EPYC, Intel Xeon).", "rev-vdW-DF2 single point on a slab, with a search for lower electronic states, 2 runs (144 atoms): 41 to 635 s each on 16 vCPUs (AMD EPYC).", "r²SCAN+rVV10 single point on a slab, with a search for lower electronic states, 2 runs (144 to 170 atoms): 256 to 1,339 s each on 16 vCPUs (AMD EPYC, Intel Xeon).", "optB88-vdW single point on a slab, with a search for lower electronic states, 2 runs (144 to 170 atoms): 76 to 115 s each on 16 vCPUs (AMD EPYC).", "RPBE single point on a slab, with a search for lower electronic states, 2 runs (144 to 170 atoms): 65 to 96 s each on 16 vCPUs (AMD EPYC).", "a run of the DFT code that needed more memory (170 atoms): 757 s on 16 vCPUs (AMD EPYC).", "rev-vdW-DF2 single point on a slab, with a search for lower electronic states (170 atoms): 2,311 s on 32 vCPUs (Intel Xeon).", "rev-vdW-DF2 force constants of an adsorbate by finite differences in the DFT code, 5 runs (170 atoms): 854 to 3,017 s each on 16 vCPUs (AMD EPYC)."]}